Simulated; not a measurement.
{"formula": "BaGa2O4", "space_group": "P6_322", "property": "band gap", "method": {"name": "HSE06, without phonons or spin–orbit coupling, but for the values that name the coupling", "program": "dft"}, "structure": {"cell": {"a": 5.311, "c": 9.127}, "sites": [["Ba", "2b", 0, 0, 0.25], ["Ga", "4f", "1/3", "2/3", 0.0502], ["O", "2c", "1/3", "2/3", 0.25], ["O", "6g", 0.3314, 0, 0]], "relaxed_in": "r²SCAN", "starting_structure": "a calculated one from the Open Quantum Materials Database"}, "values": {"band_gap_eV": 4.81, "gap_type": "direct", "valence_top_at": "Γ", "conduction_bottom_at": "Γ", "least_direct_gap_eV": 4.81, "band_gap_with_spin_orbit_eV": 4.8}, "ground_state": {"method": "r²SCAN", "program": "dft", "energy_above_hull_meV_per_atom": 29, "band_gap_eV": 3.72, "magnetic_order": "none"}, "notes_on_the_results": {"notes": ["The gap with spin–orbit coupling is HSE06's, less the 0.01 eV that the coupling takes from the gap in r²SCAN on this structure.", "The remaining notes are on the crystal's structure and ground state.", "The crystal lies 29 meV per atom above another structure of this formula, one built by analogy with a form of BaFe₂O₄, in space group Cmc2_1."], "on_the_method": {"known_error": "In our tests on crystals other than halides to which it gave 4 to 6 eV, HSE06 missed 14 measured band gaps by 0.4 eV on average, nearly always too narrow, and 28 edges of absorption by as much, either way."}}, "run_times": {"this_property": ["HSE06 single point with band energies (14 atoms, 32 k-points, bands at 3 k-points): 34 s on 16 vCPUs (AMD EPYC).", "r²SCAN+SOC single point with band energies (14 atoms, 75 k-points, with a search for the band edges over many further k-points): 27 s on 16 vCPUs (AMD EPYC).", "Together these used 16 vCPU-minutes.", "Of these, the runs added for a study of the band edges with spin–orbit coupling (methods run: r²SCAN+SOC) used 7.2 vCPU-minutes.", "A calculation may also rest on runs that weren't added for it."]}}